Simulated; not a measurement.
{"formula": "Zr2ZnIn", "space_group": "P4/mmm", "property": "electric field gradients and quadrupole couplings", "method": {"name": "r²SCAN", "program": "dft", "known_error": "In our tests on 74 crystals, 83 quadrupole couplings of various elements lay typically 10% from the measured ones, and within 25% four times in five, though small ones can be far off."}, "notes": ["The gradients are for atoms at rest. Vzz is the tensor's principal value of largest size. A coupling is the size of eQVzz/h, for the isotope's tabulated quadrupole moment Q (Stone, IAEA, INDC(NDS)-0833, 2021).", "Spin–orbit coupling is left out, which can move the gradients at and beside In. In our tests it moved some heavy elements' by next to nothing, and Bi's in Bi₂Se₃ by over half."], "caution": "Some of these results are doubtful; see the notes after them.", "structure": {"cell": {"a": 3.098, "c": 8.377}, "sites": [["Zr", "2g", 0, 0, 0.2278], ["Zn", "1c", 0.5, 0.5, 0], ["In", "1d", 0.5, 0.5, 0.5]], "relaxed_in": "r²SCAN", "starting_structure": "a calculated one from the Alexandria database"}, "values": {"sites": {"Zr": {"Vzz_1e21_V_per_m2": 1.98, "asymmetry": 0.0, "isotope": "91Zr", "quadrupole_coupling_size_MHz": 8.42, "highest_NQR_line_MHz": 2.53}, "Zn": {"Vzz_1e21_V_per_m2": -4.07, "asymmetry": 0.0, "isotope": "67Zn", "quadrupole_coupling_size_MHz": 12.0, "highest_NQR_line_MHz": 3.6}, "In": {"Vzz_1e21_V_per_m2": -13.7, "asymmetry": 0.0, "Vzz_axis": "along c", "isotope": "115In", "quadrupole_coupling_size_MHz": 255, "highest_NQR_line_MHz": 42.5}}}, "ground_state": {"method": "r²SCAN", "program": "dft", "energy_above_hull_meV_per_atom": 40, "magnetic_order": "none"}, "notes_on_the_results": {"notes": ["By Löwdin's projections, In's p orbital along the axis of Vzz holds 0.98 electrons, and the two across it 0.74 each on average. These counts move charge from anions to cations, so they compare only between sites with like neighbours, and to about 0.03 electron. In our tests such counts followed large changes of a gradient, but not always those of about 10%.", "At Zr and Zn, a coarser mesh of k-points may change the gradient by up to a quarter, or by 0.04 × 10²¹ V/m² where it is small."]}, "run_times": {"this_property": ["r²SCAN single point with electric field gradients (4 atoms, 12,168 k-points): 13 s on 16 vCPUs (AMD EPYC).", "r²SCAN single point with electric field gradients (4 atoms, 4,732 k-points): 22 s on 4 vCPUs (AMD EPYC).", "r²SCAN single point (4 atoms, 2,560 k-points): 14 s on 4 vCPUs (AMD EPYC).", "Together these used 5.9 vCPU-minutes."]}}